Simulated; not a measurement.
{"step": "Ni(tmeda)(CH3)Cl* → Ni(tmeda)Cl* + CH3*", "abbreviations": {"tmeda": "tetramethylethylenediamine, C6H16N2"}, "face": "NiAl(100)", "about": "Part of a network of reactions for the thermal atomic layer deposition of NiAl on itself. The slab was cut from the crystal at rev-vdW-DF2's lattice (a = 2.881 Å), and is 8.6 Å thick, with its lowest 57% of atoms held and Al outermost. In rev-vdW-DF2 its surface energy is 26% above that of the lowest face that was tried, (110), at chemical potentials midway between those of the film's equilibria with its two neighbouring solids. In rev-vdW-DF2's tests of this slab with Cl, CO and an adatom, a finer k-mesh than the energies' moved an energy of adsorption by up to 0.02 eV (1.4%), a wider cell (where the site was the same) by 0.007 eV (0.4%), and more held layers by 0.03 eV (1.9%), where the percentages are of those energies' mean size.", "method": "Plane-wave PAW DFT in our DFT code. rev-vdW-DF2 made the structures and vibrations, from starts that learned potentials proposed, and r²SCAN+rVV10, optB88-vdW and RPBE are single points on those structures. optB88-vdW is close kin to rev-vdW-DF2, so their agreement shows little, and RPBE has no dispersion, so it binds large fragments too weakly. A star marks what is adsorbed. Each fragment is alone in its cell on a clean face, where a film that grows is crowded and rough. Energies are electronic, with no zero-point energy unless they say so. The slab is Al72Ni54, with its lowest 72 atoms held, in a cell of 1.49 nm² by 27.5 Å, with a dipole correction. Its k-mesh is 2×2 shifted for structures and 3×3 shifted for energies, which are extrapolated from a Gaussian smearing of 0.2 eV. Each energy had a search for lower electronic states. rev-vdW-DF2's also tested for a magnet, and the other methods have spin only where it found one. Wavenumbers are with the slab held still, so by the reduced mass the stretch of a bond to one of its atoms is too low, by up to about half where that atom is much the lighter. Reactants and products are each at their lowest found, and apart, from runs that aren't among those timed here. Atoms count as bonded within 1.22 times the sum of their covalent radii plus 0.1 Å, and hollows of different stacking aren't told apart.", "search": "The learned potential PET-MAD began 18 scans and 40 guesses with the bonds half made, and refined the lowest, which it also tried at 24 other places. Another learned potential climbed from 32 copies of the lowest tops. DFT tried 3 of the lowest paths, and a lower one may exist. Moves between sites and conformers are taken to be faster than the step. One calculator jumped between all these structures, which is the likely cause of any warning on its trajectory's energy.", "known_errors": ["Against 15 barriers of small molecules on Ru, Rh, Ir and NiAl, derived from measurements (three are those of functionals that match molecular beams, one of them RPBE), the mean absolute error was 0.41 eV (46% of the mean size) in rev-vdW-DF2, 0.50 (55%) in r²SCAN+rVV10, 0.35 (39%) in optB88-vdW and 0.16 (18%) in RPBE. On average rev-vdW-DF2 put the 7 from the gas 0.56 eV (77%) too low, the 5 splittings on the surface 0.29 eV (31%) too low and the 3 recombinations 0.28 eV (22%) too high. In rev-vdW-DF2, 29 differences between them of over 0.2 eV (0.87 on average) were 58% off, and 86% had the right sign. So rev-vdW-DF2 missed our pass mark (0.2 eV and 25%, with differences under 50% off and 85% right in sign). RPBE met it. Trends between faces are barely tested. No measured case had a halogen, a precursor or a large ligand, or was on Mo or a silicide.", "In all 26 whole reactions that were checked against tabulated enthalpies (of metal halides, carbonyls and RuO₄), all four methods put the way from the gaseous precursor to the film too far uphill, by a mean 1.6 to 1.9 eV a molecule (47% to 57% of the mean size). Their spread doesn't show this error, and how it's shared among the steps is unknown.", "A random 162 steps were searched again on PET-MAD alone, about three times as hard and from another seed. In rev-vdW-DF2 its top was over 0.1 eV lower (about 14% of a typical barrier) in 24, and that much higher in 11. Only 10 of the lower ones were converged saddles that lead to the products, and those were at most 0.5 eV lower.", "As a test of the program alone, VASP made r²SCAN+rVV10 single points on the same structures for 1099 steps of smaller fragments without spin. Its barriers differed from our DFT code's by a mean 0.004 eV (0.6% of their mean size), and by at most 0.03."], "outcome": "The top is a saddle that was converged on DFT's forces, with a negative curvature along its mode. DFT relaxations from its two sides gave the structures before and after it. Those could stop at 0.05 eV/Å, so either may be a shelf and no true minimum. The Ni–C distance is already 2.43 Å in the minimum before this saddle, as such a bond is stretched in the reactant too.", "top_above_the_reactants_eV": {"rev-vdW-DF2": 0.32, "r²SCAN+rVV10": 0.36, "optB88-vdW": 0.32, "RPBE": 0.31, "range": "0.05 eV, 15% of their mean size (0.04 eV without RPBE)"}, "reaction_energy_eV": {"rev-vdW-DF2": -1.35, "r²SCAN+rVV10": -1.38, "optB88-vdW": -1.34, "RPBE": -1.07, "range": "0.31 eV, 24% of their mean size (0.04 eV without RPBE)", "signs": "agree"}, "rates": {"about": "By transition-state theory, at kT/h over the highest in free energy of the top and the two sides, with no tunnelling, diffusion or count of equivalent paths. Where two fragments meet, a constant is per site, and is to be multiplied by both coverages. The adsorbate's atoms vibrate harmonically on a rigid slab, with imaginary modes and those under 50 cm⁻¹ raised to that, which understates the entropy of what is loosely bound.", "°C": [200, 300, 400], "forward": {"rev-vdW-DF2_zero_point_change_to_the_top_eV": -0.02, "rev-vdW-DF2_prefactor_over_the_top_at_300_°C_per_s": "2.6e+12", "log10_rate_constant_per_s": {"rev-vdW-DF2": [9.1, 9.7, 10.1], "r²SCAN+rVV10": [8.7, 9.4, 9.8], "optB88-vdW": [9.1, 9.7, 10.1], "RPBE": [9.3, 9.8, 10.2], "range": [0.6, 0.4, 0.4], "range_without_RPBE": [0.4, 0.3, 0.3]}}, "backward": {"rev-vdW-DF2_zero_point_change_to_the_top_eV": -0.06, "rev-vdW-DF2_prefactor_over_the_top_at_300_°C_per_s": "1.9e+13", "log10_rate_constant_per_s": {"rev-vdW-DF2": [-4.0, -0.9, 1.2], "r²SCAN+rVV10": [-4.6, -1.5, 0.8], "optB88-vdW": [-3.8, -0.8, 1.3], "RPBE": [-0.8, 1.7, 3.5], "range": [3.8, 3.2, 2.7], "range_without_RPBE": [0.8, 0.7, 0.5]}}}, "in_rev-vdW-DF2": {"apart": {"Ni(tmeda)(CH3)Cl*": "Ni to 4 Al; C to 1 Al; Cl to 1 Al", "Ni(tmeda)Cl*": "Ni to 4 Al and 1 Ni; N to 1 Al; Cl to 1 Al", "CH3*": "C to 1 Al"}, "along_the_path": {"before": {"eV_against_the_top_on_the_structures_mesh": -0.3, "parting_Ni1–C2_Å": 2.43, "bonded": "Ni to 4 Al; C to 1 Al; Cl to 1 Al"}, "top": {"eV_against_the_top_on_the_structures_mesh": 0.0, "parting_Ni1–C2_Å": 3.35, "bonded": "Ni to 4 Al and 1 Ni; C to 1 Al; Cl to 1 Al"}, "after": {"eV_against_the_top_on_the_structures_mesh": -0.71, "parting_Ni1–C2_Å": 4.78, "bonded": "Ni to 4 Al; C to 1 Al; Cl to 1 Al"}}, "at_the_top": {"bonds_to_the_slab_Å": {"Ni1–Al(s)": [2.36, 2.4, 2.66, 2.69], "Ni1–Ni(s)": [2.78], "C2–Al(s)": [2.08], "Cl30–Al(s)": [2.25]}, "own_bonds_Å": {"Ni1–N10": 2.15, "C6–N10": 1.49, "N10–C11": 1.48, "N10–C15": 1.51, "C15–C18": 1.52, "C18–N21": 1.46, "N21–C22": 1.46, "N21–C26": 1.45, "Ni1–Cl30": 2.48}, "bader_charge_e": -2.3, "bader_charges_e": {"Ni1": -0.72, "C2": -0.7, "C6": 0.28, "N10": -0.91, "C11": 0.3, "C15": 0.28, "C18": 0.35, "N21": -0.95, "C22": 0.34, "C26": 0.33, "Cl30": -0.8}, "work_function_eV": {"clean": 4.24, "with_it": 3.33}, "d_band_centre_of_the_bonded_atoms_when_clean_eV": -1.97, "largest_move_of_a_slab_atom_Å": 0.23, "wavenumbers_cm-1": "32 44 50 58 70 75 81 92 100 127 138 147 157 182 209 215 224 253 255 262 270 321 337 355 396 408 422 425 454 470 562 587 636 750 782 895 927 980 1004 1023 1031 1068 1076 1084 1118 1137 1154 1193 1210 1214 1247 1274 1293 1314 1354 1367 1378 1382 1384 1405 1410 1416 1422 1424 1431 1432 1436 1444 1452 1455 1465 2647 2805 2809 2823 2870 2889 2902 2923 2954 2955 2963 2965 2968 2999 3011 3014 3021 3030 3068", "structure_Å": "Ni1 0.00 0.00 1.52; C2 -0.91 3.19 1.96; H3 -1.58 4.10 1.94; H4 -1.43 2.48 2.60; H5 -0.02 3.59 2.49; C6 0.91 -2.12 3.25; H7 1.69 -2.33 2.51; H8 1.20 -2.59 4.22; H9 -0.04 -2.55 2.92; N10 0.76 -0.65 3.42; C11 -0.21 -0.44 4.52; H12 -0.45 0.63 4.61; H13 -1.13 -0.99 4.29; H14 0.20 -0.82 5.47; C15 2.12 -0.13 3.82; H16 2.71 0.03 2.90; H17 2.63 -0.94 4.39; C18 2.16 1.09 4.73; H19 1.58 0.89 5.64; H20 3.22 1.21 5.06; N21 1.66 2.33 4.14; C22 1.17 3.25 5.16; H23 0.34 2.79 5.72; H24 0.78 4.16 4.68; H25 1.96 3.55 5.88; C26 2.68 2.97 3.34; H27 3.05 2.28 2.56; H28 3.56 3.30 3.94; H29 2.27 3.86 2.82; Cl30 -2.36 0.03 2.28; Ni(s) -0.21 0.29 -1.25; Al(s) -0.15 -1.83 -0.02; Al(s) -0.21 2.31 0.21; Al(s) -2.24 0.20 0.04; Al(s) 1.86 0.21 0.08"}}, "notes": ["Whatever has over nine atoms other than H is in a wider cell than the rest. Each energy is taken against its own cell's clean slab."], "doubts": ["Some of these results are doubtful; see the notes after them."], "notes_on_the_results": {"doubts": ["On a rigid slab the saddle has no imaginary mode, so its lowest one is left out of the rates."]}, "run_times": ["a search for a fragment's poses with the learned potential PET-MAD (156 atoms): 1,815 s on 16 vCPUs (AMD EPYC).", "a search for a step's saddles with the learned potential PET-MAD (156 atoms): 4,453 s on 16 vCPUs (Intel Xeon).", "rev-vdW-DF2 search for a saddle and its ends in our DFT code, with the learned potential PET-MAD choosing the steps, 6 runs (156 atoms): 370 to 4,689 s each on 16 vCPUs (AMD EPYC, Intel Xeon).", "rev-vdW-DF2 relaxation of a slab in our DFT code (126 atoms): 69 s on 16 vCPUs (Intel Xeon).", "rev-vdW-DF2 single point on a slab in our DFT code, with a search for lower electronic states, 3 runs (126 to 156 atoms): 41 to 1,322 s each on 16 vCPUs (AMD EPYC, Intel Xeon).", "r²SCAN+rVV10 single point on a slab in our DFT code, with a search for lower electronic states, 2 runs (126 to 156 atoms): 311 to 983 s each on 16 vCPUs (Intel Xeon).", "optB88-vdW single point on a slab in our DFT code, with a search for lower electronic states, 2 runs (126 to 156 atoms): 246 to 259 s each on 16 vCPUs (Intel Xeon).", "RPBE single point on a slab in our DFT code, with a search for lower electronic states, 2 runs (126 to 156 atoms): 178 to 196 s each on 16 vCPUs (Intel Xeon).", "searches for saddles and their ends with a learned potential, and not DFT (156 atoms): 41 s on one shared H100.", "rev-vdW-DF2 force constants of an adsorbate by finite differences in our DFT code, 5 runs (156 atoms): 952 to 1,728 s each on 16 vCPUs (AMD EPYC, Intel Xeon)."]}